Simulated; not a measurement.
{"material": "Pm-3m MgAu(100) on Pm-3n Nb₃Au(100)", "family": "joints between two conductors", "design": {"substrate": "Nb3Au", "film": "MgAu", "fit": 1}, "method": "One abrupt interface between two stoichiometric slabs in vacuum, at 0 K, with the film strained to the substrate. Indices are on the axes of each space group's standard setting. Each crystal was relaxed beforehand in r²SCAN+rVV10 in VASP. The learned potential PET-MAD ranked its faces and endings, and with D3 chose the arrangement, and but for magnetic metals and some other magnets set the film's thinning and inner displacements and each slab's far face, which DFT holds as they are. r²SCAN+rVV10 in our DFT code (PAW, 480 eV, dipole correction) relaxed up to 6 Å on each side of the interface, and the same atoms of each slab alone, for up to three pairs of endings. The values are those of the pair with the highest work of separation less the cost of its two cuts, which is the potential's less what the bare slabs gain in DFT.", "check_against_measurements": {"summary": "The works were compared with published values for 30 pairs. The 6 pairs of solid elements, whose values rest on estimated surface energies, were 0.27 J/m² off (root mean square), but the 24 of a metal on a carbide, nitride or boride, mostly measured as liquid drops and then raised by 28% (the median by which the solid metals' calculated surface energies exceed their liquids' measured surface tensions), were 1.3 J/m² too high on average, and their differences hardly beat predicting none (1.15 against 1.26 J/m²). The work functions of 41 faces, nearly all of elements, were 0.31 eV off, and 0.11 eV too low on average. Works between other compounds, and the distance, are unchecked. About a fifth of the library was added after this comparison: most of its magnets, ordered alloys and semimetals, every crystal of over 24 atoms, and those with Pr, Nd or a noble gas.", "properties": {"work of separation": {"bar": "missed, with an error in a change of 1.18 J/m², against a bar of 0.45 and 1.44 for predicting no change", "least_change_taken_as_resolved": "1.45 J/m²"}, "contact potential": {"bar": "missed, with an error in a change of 0.41 eV, against a bar of 0.30 and 0.82 for predicting no change", "least_change_taken_as_resolved": "0.45 eV"}}}, "warnings": ["Nothing tests how far the two crystals would react in time, or whether this interface could be grown. Other faces, endings or oxygen contents can give very different values."], "substrate": {"formula": "Nb3Au", "space_group": "Pm-3n", "lattice_lengths_A": [5.203, 5.203, 5.203], "face": "(100)", "cells_in_the_ending": 1, "outer_planes_before_relaxing": "Nb₂Au, Nb at 1.3 Å, Nb₂Au at 2.6 Å", "on_the_relaxed_bare_face": "each element's outermost atom lies at a depth of 0.0 Å for Au and 0.1 Å for Nb", "bare_work_function_eV": 4.53}, "film": {"formula": "MgAu", "space_group": "Pm-3m", "lattice_lengths_A": [3.253, 3.253, 3.253], "face": "(100)", "cells_in_the_ending": 1, "outer_planes_before_relaxing": "Au, Mg at 1.6 Å", "on_the_relaxed_bare_face": "each element's outermost atom lies at a depth of 0.0 Å for Au and 1.4 Å for Mg", "note": "The lattice lengths are the unstrained crystal's, and the bare levels the strained film's.", "bare_work_function_eV": 4.79}, "fit": "5 cells of MgAu(100) on 2 of Nb₃Au(100), with [02-1] along [011], in 54.1 Å² and 80 atoms; the film is strained by +1.2% and +1.2% in the plane and −1.6% along its normal", "values": {"work_of_separation_J_per_m2": 3.2, "shortest_distance_across_A": 2.75, "contact_potential_eV": 0.26}, "standard_errors": {"work_of_separation_J_per_m2": 0.05, "contact_potential_eV": 0.32, "shortest_distance_across_A": 0.04}, "definitions": {"work_of_separation_J_per_m2": "The energy to part the interface into two relaxed slabs, with the film still strained.", "shortest_distance_across_A": "The shortest distance between an atom of the substrate and one of the film.", "contact_potential_eV": "The film's work function less the substrate's, on the bare faces that join.", "standard_errors": "Rough allowances for tied endings, a field in a slab, charge in r²SCAN's bands or a semimetal's gap on the k-mesh. They aren't statistical, and leave out the method's own error."}, "search": ["the learned potential PET-MAD, with D3's dispersion, relaxed 32 placings of 4 pairs of endings, and has a work of separation of 3.21 J/m² for this one", "Nb₃Au ends, before relaxing and in one cell of its face, in Nb₂Au, Nb at 1.3 Å, Nb₂Au at 2.6 Å", "MgAu ends, before relaxing and in one cell of its face, in Au, Mg at 1.6 Å"], "other_endings": ["in the same DFT with Nb₃Au ending in Nb, Nb₂Au at 1.3 Å, Nb at 2.6 Å, which ranks 0.09 J/m² behind: contact potential +0.91 eV and work of separation 3.10 J/m², with a bare work function of 3.88 eV for Nb₃Au and Au–Nb nearest across (its joined cell's furthest atom, of Nb, moved 0.85 Å)", "in the same DFT with MgAu ending in Mg, Au at 1.6 Å, which ranks 0.67 J/m² behind: contact potential −1.06 eV and work of separation 2.52 J/m², with a bare work function of 3.47 eV for MgAu and Mg–Au nearest across (its joined cell's furthest atom, of Au, moved 1.20 Å; less sure, for a slab that may have changed form)", "another pair of endings ties with the first, in this ranking or in the potential's alone, so its values could have come first"], "bonding": "shortest distance across 2.75 Å (Au–Nb, the film's atom first); contacts within 1.17 times their covalent radii and 0.7 Å of both atoms' shortest: Au–Nb 24.0 per nm² at 2.75–3.35 Å, Au–Au 7.4 per nm² at 2.79–2.86 Å, Mg–Au 1.8 per nm² at 3.08 Å, Mg–Nb 1.8 per nm² at 3.42 Å", "structure": {"cell_A": [[5.203, 5.203, 0.0], [-5.203, 5.203, 0.0], [0.0, 0.0, 38.4]], "symbols": "Nb Nb Nb Au Nb Nb Nb Au Nb Nb Nb Au Nb Nb Nb Au Nb Nb Nb Au Nb Nb Nb Au Nb Nb Nb Au Nb Nb Nb Au Nb Nb Nb Au Nb Nb Nb Au Mg Au Mg Au Mg Au Mg Au Mg Au Mg Au Mg Au Mg Au Mg Au Mg Au Mg Au Mg Au Mg Au Mg Au Mg Au Mg Au Mg Au Mg Au Mg Au Mg Au", "substrate_atoms": 40, "positions_from_the_learned_potential_A": [[-0.01, 2.58, 6.93], [-2.6, 6.53, 8.15], [2.61, 3.86, 8.15], [0.01, 10.39, 7.97], [0.0, 2.59, 9.36], [-3.9, 5.2, 10.64], [-1.3, 5.2, 10.64], [-2.6, 7.8, 10.7], [-0.0, 2.6, 11.97], [-2.6, 6.5, 13.27], [2.6, 3.9, 13.27], [0.0, 0.0, 13.27], [0.02, 2.6, 14.6], [-3.9, 5.22, 15.86], [-1.31, 5.22, 15.81], [-2.59, 7.81, 15.86], [-0.04, 2.55, 17.22], [-2.7, 6.53, 18.42], [2.57, 3.89, 18.39], [5.14, 5.17, 18.42], [-0.01, 7.78, 6.93], [2.6, 6.53, 8.15], [-2.6, 3.86, 8.15], [0.01, 5.18, 7.97], [0.0, 7.79, 9.36], [1.3, 5.2, 10.64], [3.9, 5.2, 10.64], [2.6, 7.8, 10.7], [-0.0, 7.8, 11.97], [2.6, 6.5, 13.27], [-2.6, 3.9, 13.27], [-0.0, 5.2, 13.27], [-0.01, 7.8, 14.6], [1.31, 5.21, 15.83], [3.89, 5.22, 15.84], [-2.59, 2.6, 15.84], [0.07, 7.83, 17.19], [2.58, 6.51, 18.46], [-2.64, 3.91, 18.38], [-0.05, 5.21, 18.31], [-3.68, 4.69, 31.47], [2.57, 7.81, 30.03], [-3.68, 4.69, 28.35], [2.57, 7.81, 26.78], [-3.71, 4.68, 25.21], [2.54, 7.84, 23.73], [-4.14, 4.98, 21.17], [-2.68, 2.74, 20.87], [-0.56, 3.65, 31.47], [0.49, 1.57, 30.03], [-0.55, 3.65, 28.35], [0.49, 1.57, 26.78], [-0.51, 3.63, 25.21], [0.63, 1.37, 23.41], [-0.48, 3.56, 22.28], [0.2, 2.25, 20.03], [0.49, 6.77, 31.47], [1.53, 4.69, 30.03], [0.49, 6.77, 28.35], [1.53, 4.69, 26.78], [0.43, 6.77, 25.19], [1.6, 4.7, 23.65], [0.42, 6.83, 22.22], [1.43, 4.85, 20.7], [3.61, 5.73, 31.47], [-0.55, 8.85, 30.03], [3.61, 5.73, 28.35], [-0.55, 8.85, 26.78], [3.66, 5.77, 25.17], [-0.55, 9.01, 23.47], [3.6, 5.77, 21.89], [-0.41, 8.02, 19.94], [2.57, 2.61, 31.47], [-1.59, 5.73, 30.03], [2.57, 2.61, 28.35], [-1.59, 5.73, 26.78], [2.58, 2.6, 25.12], [-1.7, 5.68, 23.61], [2.6, 2.62, 21.74], [-1.55, 5.49, 20.73]], "relaxed_positions_A": [[-0.01, 2.58, 6.93], [-2.6, 6.53, 8.15], [2.61, 3.86, 8.15], [0.01, 10.39, 7.97], [0.0, 2.59, 9.36], [-3.9, 5.2, 10.64], [-1.3, 5.2, 10.64], [-2.6, 7.8, 10.7], [0.0, 2.6, 11.97], [-2.6, 6.5, 13.27], [2.6, 3.9, 13.27], [0.0, 0.0, 13.27], [-0.0, 2.61, 14.55], [-3.9, 5.2, 15.88], [-1.32, 5.2, 15.83], [-2.6, 7.8, 15.85], [-0.03, 2.57, 17.16], [-2.67, 6.54, 18.42], [2.59, 3.87, 18.39], [5.17, 5.17, 18.41], [-0.01, 7.78, 6.93], [2.6, 6.53, 8.15], [-2.6, 3.86, 8.15], [0.01, 5.18, 7.97], [0.0, 7.79, 9.36], [1.3, 5.2, 10.64], [3.9, 5.2, 10.64], [2.6, 7.8, 10.7], [0.0, 7.8, 11.97], [2.6, 6.5, 13.27], [-2.6, 3.9, 13.27], [0.0, 5.2, 13.27], [0.0, 7.81, 14.54], [1.3, 5.21, 15.85], [3.88, 5.22, 15.87], [-2.6, 2.58, 15.84], [0.04, 7.81, 17.13], [2.6, 6.51, 18.47], [-2.59, 3.91, 18.38], [-0.02, 5.22, 18.32], [-3.67, 4.7, 31.48], [2.57, 7.82, 30.04], [-3.67, 4.7, 28.36], [2.57, 7.82, 26.79], [-3.69, 4.69, 25.23], [2.53, 7.88, 23.71], [-4.1, 4.96, 21.26], [-2.66, 2.73, 20.86], [-0.55, 3.66, 31.48], [0.49, 1.58, 30.04], [-0.55, 3.66, 28.36], [0.49, 1.58, 26.79], [-0.51, 3.64, 25.22], [0.64, 1.4, 23.48], [-0.48, 3.54, 22.28], [0.22, 2.24, 20.01], [0.49, 6.78, 31.48], [1.53, 4.7, 30.04], [0.49, 6.78, 28.36], [1.53, 4.7, 26.79], [0.44, 6.78, 25.21], [1.59, 4.67, 23.65], [0.44, 6.84, 22.23], [1.43, 4.84, 20.71], [3.61, 5.74, 31.48], [-0.55, 8.87, 30.04], [3.61, 5.74, 28.36], [-0.55, 8.86, 26.79], [3.64, 5.78, 25.17], [-0.52, 9.01, 23.51], [3.6, 5.76, 21.94], [-0.36, 8.04, 19.93], [2.57, 2.62, 31.48], [-1.59, 5.74, 30.04], [2.57, 2.62, 28.36], [-1.59, 5.74, 26.79], [2.6, 2.62, 25.13], [-1.69, 5.7, 23.6], [2.62, 2.63, 21.78], [-1.53, 5.49, 20.74]], "largest_force_eV_per_A": 0.037}, "run_times": ["structure search with the learned potential PET-MAD and D3 (80 atoms): 166 s on 16 vCPUs (AMD EPYC).", "r²SCAN+rVV10 relaxation of a slab in our DFT code, 7 runs (40 to 80 atoms): 18 to 241 s each on 16 vCPUs (AMD EPYC, Intel Xeon).", "r²SCAN+rVV10 single point of a slab in our DFT code, 7 runs (40 to 80 atoms): 21 to 145 s each on 16 vCPUs (AMD EPYC, Intel Xeon)."]}